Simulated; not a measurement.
{"formula": "C10H17NO6", "space_group": "P2_1", "property": "relaxed structure and formation energy", "method": {"name": "r²SCAN+rVV10", "program": "dft", "known_error": "On molecular and organic crystals with hydrogen in our tests, none with a Hubbard U, it put 14 formation energies 0.1 eV per atom below their measured enthalpies, and made volumes 5% too small, on average. Its competing phases and elements may have used any of our builds. Put on one zero, their energies agreed within 0.13 meV per atom in nine of ten, but about one magnetic run in fifty ended in another state."}, "notes": ["The hull is built from a list of measured and predicted phases of these elements, in the same method. Most of those were relaxed by a learned potential and then loosely by DFT, which in a few left the potential's cell as it was.", "The formation energy leaves out zero-point energy, which matters with so much hydrogen, and in our tests those of compounds rich in N–H bonds lay 0.06 to 0.19 eV per atom below their measured enthalpies.", "The cohesive energy is relative to free atoms, and not to free molecules.", "An organic compound can lie far above the hull and still keep, since its bonds change only over high barriers.", "The groups are judged by their atoms' distances, and leave out bonds to metals.", "A label such as C1 counts that element's sites, in the structure's order.", "The formation energy is relative to graphite, H₂ molecules, O₂ molecules and N₂ molecules.", "Our list of phases has no other structure of this formula, so none was compared.", "In a crystal of molecules, the gap in r²SCAN+rVV10 was typically 35 to 45% narrower than by G₀W₀ in our tests."], "values": {"formation_energy_eV_per_atom": -0.442, "energy_above_hull_meV_per_atom": 186, "cohesive_energy_eV_per_atom": 4.52, "band_gap_eV": 5.06, "gap_is_direct": false, "least_direct_gap_eV": 5.11, "density_g_per_cm3": 1.53, "volume_Å3_per_atom": 7.89, "magnetic_order": "none", "covalent_groups_of_non_metals_per_formula_unit": {"C10H17NO6": 1}, "dimensions_of_bonding": 0, "is_polar": true, "nearest_neighbours_Å": {"H–O": 0.98, "H–N": 1.02, "C–H": 1.09, "C–O": 1.24}, "neighbours": {"C1 and C2": "1 H at 1.09 to 1.10 Å, 1 O at 1.41 to 1.42 Å and 2 C at 1.51 to 1.53 Å", "C3 and C7": "2 H at 1.09 Å (108 to 109° apart), 1 O at 1.42 Å and 1 C at 1.53 Å (O–C–C 109 to 112°)", "C4": "1 H at 1.10 Å, 1 N at 1.46 Å and 2 C at 1.53 Å", "C5": "1 O at 1.43 Å and 3 C (1 at 1.52, 1 at 1.53 and 1 at 1.54 Å)", "C6 and C10": "3 H at 1.09 Å and 1 C at 1.51 Å", "C8": "2 O at 1.43 and 1.44 Å and 2 C at 1.51 Å", "C9": "1 O at 1.24 Å, 1 N at 1.34 Å (O–C–N 123°) and 1 C at 1.54 Å", "H1, H2, H4, H5, H6, H7, H8, H10, H11, H12, H13, H14 and H17": "1 C at 1.09 to 1.10 Å", "H3, H9 and H15": "1 O at 0.98 to 0.99 Å, facing 1 O at 1.65 to 1.74 Å (O–H···O 161 to 169°)", "H16": "1 N at 1.02 Å, facing 1 O at 1.83 Å (N–H···O 157°)", "O1, O2 and O5": "1 H at 0.98 to 0.99 Å and 1 C at 1.41 to 1.42 Å", "O3 and O4": "2 C at 1.42 to 1.44 Å (108 to 109° apart)", "O6": "1 C at 1.24 Å", "N": "1 H at 1.02 Å and 2 C at 1.34 and 1.46 Å (C–N–C 128°)"}, "lowest_mixture_of_other_formulas": [{"formula": "H2O", "space_group": "R-3", "share_of_atoms": 0.441, "formation_energy_eV_per_atom": -1.067, "structure_is_from": "the Materials Project"}, {"formula": "C", "share_of_atoms": 0.279}, {"formula": "NH3·H2O", "space_group": "Pbca", "share_of_atoms": 0.206, "formation_energy_eV_per_atom": -0.675}, {"formula": "CH4", "space_group": "I-43m", "share_of_atoms": 0.073, "formation_energy_eV_per_atom": -0.258, "structure_is_from": "the Materials Project"}], "energy_above_that_mixture_meV_per_atom": 186}, "structure": {"cell": {"a": 6.063, "b": 6.639, "c": 13.55, "beta": 100.23}, "sites": [["C", "2a", 0.0264, 0, 0.3579], ["C", "2a", 0.0352, 0.4634, 0.7534], ["C", "2a", 0.0773, 0.09, 0.793], ["C", "2a", 0.1796, 0.5204, 0.5915], ["C", "2a", 0.196, 0.29, 0.7831], ["C", "2a", 0.2156, 0.6272, 0.9796], ["C", "2a", 0.2864, 0.7301, 0.5955], ["C", "2a", 0.3056, 0.5643, 0.887], ["C", "2a", 0.3726, 0.266, 0.7155], ["C", "2a", 0.4636, 0.1474, 0.1169], ["H", "2a", 0.0175, 0.6065, 0.146], ["H", "2a", 0.0491, 0.563, 0.9768], ["H", "2a", 0.1068, 0.2888, 0.3387], ["H", "2a", 0.118, 0.9393, 0.2152], ["H", "2a", 0.1234, 0.87, 0.3907], ["H", "2a", 0.1257, 0.4894, 0.5114], ["H", "2a", 0.1557, 0.8436, 0.5765], ["H", "2a", 0.2021, 0.972, 0.8118], ["H", "2a", 0.2191, 0.5841, 0.2934], ["H", "2a", 0.2039, 0.7911, 0.9816], ["H", "2a", 0.3262, 0.579, 0.0479], ["H", "2a", 0.3485, 0.114, 0.0474], ["H", "2a", 0.3796, 0.7641, 0.6703], ["H", "2a", 0.4007, 0.0832, 0.1806], ["H", "2a", 0.4214, 0.1993, 0.4441], ["H", "2a", 0.4642, 0.3399, 0.5851], ["H", "2a", 0.4719, 0.3106, 0.1264], ["O", "2a", 0.0669, 0.536, 0.2976], ["O", "2a", 0.1685, 0.1695, 0.3777], ["O", "2a", 0.1572, 0.6315, 0.7988], ["O", "2a", 0.3035, 0.3478, 0.8813], ["O", "2a", 0.4282, 0.7412, 0.523], ["O", "2a", 0.4672, 0.6503, 0.2568], ["N", "2a", 0.3472, 0.3679, 0.6293]], "relaxed_in": "r²SCAN+rVV10", "before_relaxation": {"source": "a measured one from the Crystallography Open Database", "space_group": "P2_1", "cell": {"a": 6.127, "b": 6.725, "c": 13.842, "beta": 99.65}, "sites": [["C", "2a", 0.0232, 0, 0.356], ["C", "2a", 0.0388, 0.4645, 0.7528], ["C", "2a", 0.0759, 0.0939, 0.7925], ["C", "2a", 0.1786, 0.5153, 0.5916], ["C", "2a", 0.1946, 0.29, 0.7807], ["C", "2a", 0.2046, 0.6161, 0.9735], ["C", "2a", 0.2894, 0.7201, 0.5948], ["C", "2a", 0.3036, 0.5594, 0.8839], ["C", "2a", 0.3685, 0.2628, 0.7131], ["C", "2a", 0.4675, 0.144, 0.1151], ["H", "2a", 0.0153, 0.6091, 0.1545], ["H", "2a", 0.0499, 0.5637, 0.9664], ["H", "2a", 0.104, 0.2772, 0.34], ["H", "2a", 0.106, 0.9409, 0.2249], ["H", "2a", 0.1082, 0.8801, 0.3835], ["H", "2a", 0.1182, 0.4934, 0.5207], ["H", "2a", 0.1737, 0.8255, 0.5795], ["H", "2a", 0.1889, 0.9872, 0.8109], ["H", "2a", 0.199, 0.5732, 0.293], ["H", "2a", 0.2024, 0.7642, 0.9797], ["H", "2a", 0.2961, 0.5577, 0.0334], ["H", "2a", 0.3639, 0.0892, 0.0578], ["H", "2a", 0.3768, 0.7439, 0.6615], ["H", "2a", 0.4142, 0.1066, 0.1771], ["H", "2a", 0.425, 0.1892, 0.4463], ["H", "2a", 0.45, 0.3332, 0.589], ["H", "2a", 0.473, 0.2921, 0.1098], ["O", "2a", 0.0652, 0.5383, 0.2961], ["O", "2a", 0.1615, 0.1699, 0.3755], ["O", "2a", 0.165, 0.6292, 0.7965], ["O", "2a", 0.3051, 0.3459, 0.8762], ["O", "2a", 0.4334, 0.725, 0.5238], ["O", "2a", 0.4755, 0.6477, 0.2607], ["N", "2a", 0.342, 0.361, 0.6283]]}}, "measured": ["Measured at 150 K: a = 6.127 Å, b = 6.725 Å, c = 13.842 Å and β = 99.65° (Acta Crystallographica E, 2004; COD 2204560). The relaxed volume is 4.5% smaller. In the measured cell, the relaxed fractional coordinates put every atom but H within 0.12 Å of its measured place, and every H within 0.28 Å. A measured place of H is often rough, above all where it was found with X-rays, which hardly see H and put it too near the atom that it is bonded to."], "notes_on_the_results": {"notes": ["DFT reaches this structure both by itself and after a learned potential has taken the relaxation's first steps. No distortion of lower symmetry was looked for, except any that an order of spins or orbitals brings, so the crystal may be unstable against one.", "The strongest bonds, judged by their lengths, form separate C₁₀H₁₇O₆N groups, and the shortest contact between those is H–O at 1.65 Å. Between atoms other than H it is O–O at 2.62 Å.", "No moments survive from a start with parallel spins.", "The band gap is indirect, from the zone-boundary point k = (0.5, 0, 0) to Γ. The least direct gap lies at the zone-boundary point k = (0.5, 0, −0.5). Here k is in the reciprocal axes of the conventional cell."]}, "run_times": {"relaxation_and_ground_state": ["The learned potential PET-MAD, first guess at the structure, which DFT may not use (68 atoms): 34 s on 4 vCPUs (Intel Xeon).", "r²SCAN+rVV10 single point, 2 runs (68 atoms, 24 k-points, spin-polarised): 30 to 38 s each on 16 vCPUs (Intel Xeon).", "r²SCAN+rVV10 relaxation, 3 runs (68 atoms): from 11 s (12 k-points, 9 steps) to 59 s (24 k-points, 13 steps) on 16 vCPUs, summing to 2.1 min.", "r²SCAN+rVV10 single point with band energies, 2 runs (68 atoms, 24 k-points): 41 s (bands at 26 k-points) and 48 s (bands at 55 k-points) on 16 vCPUs (Intel Xeon).", "Together these used 77 vCPU-minutes."]}}